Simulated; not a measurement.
{"property": "core-level binding energies and their shifts (XPS)", "surface": "hydroxylated α-Al₂O₃(0001), with 15.3 bridging OH per nm²", "species": "Hf(OiPr)4 (tetraisopropoxohafnium), adsorbed whole. Its Hf is bonded to 1 O of the surface. It accepts 5 hydrogen bonds.", "structure_from": "r²SCAN+rVV10 in our DFT code relaxed it, after a search with a learned potential. It's the lowest structure found in which the adsorbate stays whole, and its reactions, which may lead lower, weren't searched for. In that functional it lies at -2.22 eV from the clean slab and the free adsorbate.", "series": ["Core levels after adsorption of compounds of Hf on hydroxylated α-Al₂O₃(0001), with 15.3 bridging OH per nm², changing the ligands", "Core levels after adsorption of the compounds M(OiPr)4 on hydroxylated α-Al₂O₃(0001), with 15.3 bridging OH per nm², changing the central atom M", "Core levels after adsorption of Hf(OiPr)4 on hydroxylated crystalline oxides, changing the oxide", "Core levels after adsorption of Hf(OiPr)4 on the metals, nitrides and oxides that meet in selective deposition, changing the surface"], "slab": "The slab was cut from the bulk crystal, with 4 Al–O₃–Al layers, of which the lowest is held. Each outer Al was replaced by three H. Its back is bare and relaxed. Here its cell has 49 Al, 88 O, 49 H, Hf and 12 C in all, on 1.37 nm², which makes 0.73 of the added species per nm².", "definition": "A binding energy is the energy that takes one electron out of that atom's core shell, with the other electrons relaxed and the nuclei held, as in the main line of an X-ray photoelectron spectrum (XPS). It counts from the clean face's vacuum level, with the substrate's own lines held where they are on the clean face, as spectra are aligned in practice. A measured spectrum counts from the sample's Fermi level, and so lies several eV lower, so it's the distances between the lines here, the substrate's included, that compare with one. A shift is this line less the other, so that a positive one is a higher binding energy. Its initial-state part is the change in the depth of the shell's Kohn–Sham level without a hole, and its final-state part is the rest, which is negative where the hole is better screened. Satellites, multiplets and vibrations are left out.", "method": "Plane-wave PAW DFT in VASP 6.6.1, in r²SCAN, HSE06 and PBEsol, all on that one structure, with a cutoff of 450 eV, real-space projectors, Gaussian smearing of 0.05 eV, the Γ point, and the Coulomb kernel cut off across the vacuum. The PAW files are Al_GW, O, H, Hf_sv_GW and C. Each energy is the difference of two self-consistent total energies, with and without the hole (ΔSCF). The hole is spherical and has no spin, and the rest of the core is frozen. The runs have no spin. The electron leaves the slab. Our own classical correction turns the thin slab, with a hole in every cell, into a thick solid with one hole. It treats the hole as a charge in a layered dielectric (after Komsa and Pasquarello, Phys. Rev. Lett. 110, 095505, 2013), whose permittivity is the slab's own answer to a field in r²SCAN. With a hole the bands' fillings are held, with few or no empty bands, so VASP's warnings of too few bands and of their order are expected. The energy is minimised until a step gains under 3 meV, or for at most 16 steps (twice, if those still gain over 30), in PBEsol from the ground state's orbitals, and then in each other functional from the last one's. That aims at the state which grows out of the ground state, though where the hole pulls an empty level down, electrons can drift into it. Charges are Bader's, from critic2, and count the hole's own. They're only a rough guide to a shift, since a hole makes its atom's basin swell, and the border between two atoms of one element moves easily. So a species' gain of Bader electrons overstates what the hole draws from the slab, most of all where its atom is bonded to the surface. A bond here is a distance within about 0.4 Å of the sum of two covalent radii.", "scale": "The calculation gives only differences, so each functional is made to match one measured line of each element, which no shift depends on: Hf 4f7/2 at 14.2 eV from the Fermi level in hafnium (as given by the X-Ray Data Booklet), with HSE06 made to match r²SCAN on HfCl4 gas instead; O 1s at 539.9 eV in H2O gas (as given by Ozaki et al., 2016); C 1s at 290.84 eV in CH4 gas (as given by Wang and Chong, 2025); Al 2p3/2 at 72.7 eV from the Fermi level in aluminium (as given by Preobrajenski et al., 2021), with HSE06 made to match r²SCAN on AlCl3 gas instead. ", "known_errors": "Our lab check was on OH, water and small molecules on oxides, half of them on TiO₂. r²SCAN missed 14 measured shifts between two lines of one element in one sample by 0.30 eV on average, or 11% of their mean size (HSE06 by 0.31 eV and PBEsol by 0.29 eV), and by 1.1 at most, and had the right sign in 14 of the 14 of 0.2 eV or more. It missed 4 distances between lines of unlike elements by 0.34 eV on average, or 0.16% (HSE06 by 0.26 eV and PBEsol by 0.53 eV), and by 0.5 at most. That met our own marks. It had no case like this one, with such a species on this sort of substrate, so these values' errors may be larger. A transition metal's own line in a compound is less sure: r²SCAN missed 6 measured shifts of Ti, Cr, Fe and Co between gases by 0.45 eV on average, or 18% (HSE06 by 0.30 eV). The scale of Hf and Al is set in a metallic crystal, and carries over to other materials less well. On such scales r²SCAN's binding energies of gases were off from measurements by -0.1 to +0.1 eV for Sn, -1.2 to -0.3 eV for Ti, -1.1 to -0.3 eV for Cr, +0.3 to +0.4 eV for Fe and +0.2 to +0.9 eV for Co (at most 0.3%), and no other element was tested. A distance between such a line and another element's has that error too, and shifts between like compounds should be surer. On the molecules by which we chose the PAW files, r²SCAN's shifts differed on average from those of all-electron PySCF, whose whole core relaxes, by 0.04 eV for Hf (2%; 3 molecules; 0.25 eV in the final-state part alone), 0.03 eV for O (2%; 8 molecules; 0.05 eV in the final-state part alone), 0.05 eV for C (1%; 10 molecules; 0.03 eV in the final-state part alone) and 0.15 eV for Al (6%; 6 molecules; 0.09 eV in the final-state part alone). In tests on a few insulators and semiconductors, a line moved by 0.03 eV on average and 0.16 at most with the holes twice as far apart, at the same coverage (21 holes, in PBEsol); by 0.03 eV on average and 0.10 at most with a thicker slab (9 holes, in PBEsol); by 0.01 eV on average and 0.08 at most with a finer k-mesh (15 holes, in PBEsol); by 0.03 eV on average and 0.13 at most with a cutoff of 600 eV and exact projectors (9 holes, in r²SCAN). Between our thin slabs of one compound, the distance of the substrate's own lines from each other varies by up to about 0.4 eV (0.7 in SrTiO₃). No shift of a surface species from a free molecule was checked against measurements, and such a one also has the error of the face's vacuum level. The lines are for this coverage, and include the field of the species in the other cells. In three PBEsol tests outside metals, a quarter of the coverage moved a line by 0.14 to 0.37 eV, or 14 to 27% of the species' change to the vacuum level. A line also depends on its structure: bonds 0.02 Å shorter moved one molecule's Hf 4f by 0.22 eV.", "substrate": {"about": "Its own lines are of a hole on one atom near the clean slab's middle, which is only 4 Å under its outermost atoms, moved by their initial-state shifts to the mean of that element's atoms there.", "binding_energy_eV": {"Al 2p3/2": {"r²SCAN": 77.52, "HSE06": 77.42, "PBEsol": 77.28}, "O 1s": {"r²SCAN": 534.24, "HSE06": 534.16, "PBEsol": 534.34}}, "standard_deviation_of_those_atoms'_levels_in_r²SCAN_eV": {"Al": 0.13, "O": 0.04}, "electronic_permittivity_in_the_slab's_middle_in_r²SCAN": 3.1, "change_of_the_vacuum_level_from_the_clean_face's_in_r²SCAN_eV": -0.16}, "lines": [{"line": "Hf 4f7/2", "atom": "Hf1", "which_is": "Hf in Hf(OiPr)4, bonded to 4 O, and to O of the surface", "atoms_like_it_with_itself": 1, "bond_lengths_ang": {"O": [1.93, 1.96, 1.99, 2.01], "surface O": [2.29]}, "height_over_the_clean_face's_outermost_heavy_atom_ang": 2.5, "binding_energy_eV": {"r²SCAN": 20.73, "HSE06": 20.75, "PBEsol": 20.41}, "shifts": [{"from": "free Hf(OiPr)4's Hf bonded to 4 O", "eV": {"r²SCAN": -0.48, "HSE06": -0.48, "PBEsol": -0.49}, "initial-state_part_in_r²SCAN_eV": 0.34, "final-state_part_in_r²SCAN_eV": -0.82}], "in_r²SCAN": {"bader_charge_without_and_with_the_hole_e": [2.6, 2.73], "species'_gain_of_bader_electrons_with_the_hole": 0.17, "correction_for_the_hole's_images_already_included_eV": 2.65}}, {"line": "O 1s", "atom": "O2", "which_is": "O in Hf(OiPr)4, bonded to C and Hf", "atoms_like_it_with_itself": 4, "bond_lengths_ang": {"C": [1.4], "Hf": [1.93]}, "height_over_the_clean_face's_outermost_heavy_atom_ang": 4.4, "binding_energy_eV": {"r²SCAN": 535.65, "HSE06": 535.57, "PBEsol": 535.8}, "shifts": [{"from": "the substrate's own line", "eV": {"r²SCAN": 1.41, "HSE06": 1.42, "PBEsol": 1.46}, "initial-state_part_in_r²SCAN_eV": 1.45, "final-state_part_in_r²SCAN_eV": -0.04}, {"from": "free Hf(OiPr)4's O bonded to C and Hf", "eV": {"r²SCAN": -0.76, "HSE06": -0.81, "PBEsol": -0.72}, "initial-state_part_in_r²SCAN_eV": 0.02, "final-state_part_in_r²SCAN_eV": -0.78}], "in_r²SCAN": {"bader_charge_without_and_with_the_hole_e": [-1.22, -0.71], "species'_gain_of_bader_electrons_with_the_hole": 0.11, "range_of_the_like_atoms'_initial-state_shifts_from_this_one_eV": [-0.07, 0.06], "correction_for_the_hole's_images_already_included_eV": 2.78}}, {"line": "C 1s", "atom": "C3", "which_is": "C in Hf(OiPr)4, bonded to H, O and 2 C", "atoms_like_it_with_itself": 4, "bond_lengths_ang": {"H": [1.1], "O": [1.42], "C": [1.52, 1.52]}, "height_over_the_clean_face's_outermost_heavy_atom_ang": 3.0, "binding_energy_eV": {"r²SCAN": 290.85, "HSE06": 290.9, "PBEsol": 290.87}, "shifts": [{"from": "free Hf(OiPr)4's C bonded to H, O and 2 C", "eV": {"r²SCAN": -0.93, "HSE06": -0.94, "PBEsol": -0.95}, "initial-state_part_in_r²SCAN_eV": -0.1, "final-state_part_in_r²SCAN_eV": -0.83}], "in_r²SCAN": {"bader_charge_without_and_with_the_hole_e": [0.53, -0.56], "species'_gain_of_bader_electrons_with_the_hole": 0.09, "range_of_the_like_atoms'_initial-state_shifts_from_this_one_eV": [-0.03, 0.26], "correction_for_the_hole's_images_already_included_eV": 2.66}}, {"line": "C 1s", "atom": "C4", "which_is": "C in Hf(OiPr)4, bonded to 3 H and C", "atoms_like_it_with_itself": 8, "bond_lengths_ang": {"H": [1.09, 1.09, 1.09], "C": [1.52]}, "height_over_the_clean_face's_outermost_heavy_atom_ang": 3.1, "binding_energy_eV": {"r²SCAN": 289.33, "HSE06": 289.33, "PBEsol": 289.32}, "shifts": [{"from": "free Hf(OiPr)4's C bonded to 3 H and C", "eV": {"r²SCAN": -0.84, "HSE06": -0.86, "PBEsol": -0.87}, "initial-state_part_in_r²SCAN_eV": -0.03, "final-state_part_in_r²SCAN_eV": -0.81}], "in_r²SCAN": {"bader_charge_without_and_with_the_hole_e": [0.01, -1.1], "species'_gain_of_bader_electrons_with_the_hole": 0.08, "range_of_the_like_atoms'_initial-state_shifts_from_this_one_eV": [-0.1, 0.19], "correction_for_the_hole's_images_already_included_eV": 2.64}}, {"line": "O 1s", "atom": "O5", "which_is": "surface O bonded to H and 2 Al, and to Hf of the species", "atoms_like_it_with_itself": 1, "bond_lengths_ang": {"H": [0.98], "Al": [1.9, 2.19], "species Hf": [2.29]}, "hydrogen_bonds": ["donated to O, 1.98 Å from the H", "donated to O, 2.16 Å from the H"], "height_over_the_clean_face's_outermost_heavy_atom_ang": 0.2, "binding_energy_eV": {"r²SCAN": 536.0, "HSE06": 535.96, "PBEsol": 535.96}, "shifts": [{"from": "the substrate's own line", "eV": {"r²SCAN": 1.76, "HSE06": 1.81, "PBEsol": 1.62}, "initial-state_part_in_r²SCAN_eV": 1.51, "final-state_part_in_r²SCAN_eV": 0.25}], "in_r²SCAN": {"bader_charge_without_and_with_the_hole_e": [-1.49, -0.95], "correction_for_the_hole's_images_already_included_eV": 2.44}}], "agreement_of_the_functionals": {"shifts_whose_sign_they_agree_on": 6, "shifts_whose_sign_they_disagree_on": 0, "their_mean_span": "0.07 eV, or 7% of the shifts' mean size"}, "clean_face's_top_atoms'_binding_energies_in_r²SCAN_eV": ["O bonded to H and 2 Al, 0.0 Å deep: 535.89", "O bonded to 4 Al, 2.2 Å deep: 534.48"], "structure": {"about": "In Å, with z along the outward normal. The atoms with lines are numbered, and the rest of the species and the slab's nearest atoms follow.", "cell_ang": [[12.576, 0.0, 0.0], [-6.288, 10.891, 0.0], [0.0, 0.0, 25.0]], "atoms": ["Hf1 0.00 0.00 0.00", "O2 -0.11 -0.05 1.93", "C3 2.49 1.96 0.55", "C4 -3.16 2.57 0.63", "O5 -0.02 0.01 -2.29", "C -2.85 1.10 0.82", "C -4.09 0.24 0.69", "O -1.88 0.69 -0.15", "H -3.84 2.92 1.41", "H -3.63 2.73 -0.34", "H -2.25 3.17 0.68", "H -2.41 0.95 1.81", "H -4.58 0.43 -0.27", "H -4.80 0.46 1.49", "H -3.84 -0.82 0.75", "C -0.15 -4.02 0.80", "C 0.87 -2.90 0.89", "C 2.29 -3.41 0.66", "O 0.57 -1.91 -0.08", "H -1.16 -3.62 0.88", "H 0.00 -4.75 1.60", "H -0.04 -4.55 -0.16", "H 0.81 -2.44 1.88", "H 3.01 -2.60 0.71", "H 2.36 -3.88 -0.32", "H 2.55 -4.15 1.42", "C -1.41 -1.21 3.58", "C -0.40 -0.10 3.30", "C 0.88 -0.29 4.10", "H -0.97 -2.18 3.33", "H -2.31 -1.07 2.98", "H -1.69 -1.21 4.63", "H -0.85 0.86 3.59", "H 1.36 -1.23 3.83", "H 1.58 0.52 3.91", "H 0.66 -0.30 5.17", "C 3.38 0.87 1.13", "C 1.97 2.92 1.60", "O 1.39 1.37 -0.13", "H 3.77 0.21 0.34", "H 2.82 0.26 1.84", "H 4.24 1.31 1.65", "H 3.06 2.52 -0.21", "H 1.34 3.68 1.14", "H 2.80 3.42 2.12", "H 1.38 2.38 2.34", "H 0.75 0.60 -2.48", "H -2.54 -0.04 -1.64", "H -1.72 1.82 -1.62", "Al 0.29 -1.50 -3.40", "H 1.16 2.47 -1.67", "H -0.44 -2.77 -1.63", "H 1.91 -1.90 -1.63", "H 2.98 0.28 -1.65", "H -1.64 -4.73 -1.63", "Al -1.55 0.60 -3.75", "H -3.85 2.23 -2.52", "H -3.41 4.58 -1.65", "H 4.10 -4.47 -1.70", "H -4.91 -1.35 -1.68", "H 1.54 -3.99 -2.50", "O 3.49 3.16 -2.49", "O 0.79 -4.62 -2.50", "O -4.60 1.61 -2.50", "O 3.66 -4.17 -2.50", "H -5.83 3.34 -1.67", "O -1.74 2.04 -2.56", "O -2.66 -0.37 -2.55", "O -3.57 4.28 -2.54", "O 1.84 -1.97 -2.59"]}, "run_times": ["the ground state of a slab in VASP, in PBEsol and then r²SCAN and then HSE06, with its answer to a field (199 atoms): 2,757 s on 16 vCPUs (AMD EPYC).", "a core hole of a slab in VASP, in PBEsol and then r²SCAN and then HSE06, 5 runs (199 atoms): 1,775 to 2,228 s each on 16 vCPUs (AMD EPYC, Intel Xeon)."]}